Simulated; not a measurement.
{"formula": "ZnIn2GaSn2", "space_group": "Ibam", "property": "electric field gradients and quadrupole couplings", "method": {"name": "r²SCAN", "program": "dft", "known_error": "In our tests on 74 crystals, 83 quadrupole couplings of various elements lay typically 10% from the measured ones, and within 25% four times in five, though small ones can be far off."}, "notes": ["The gradients are for atoms at rest. Vzz is the tensor's principal value of largest size. A coupling is the size of eQVzz/h, for the isotope's tabulated quadrupole moment Q (Stone, IAEA, INDC(NDS)-0833, 2021).", "Spin–orbit coupling is left out, which can move the gradients at and beside In and Sn. In our tests it moved some heavy elements' by next to nothing, and Bi's in Bi₂Se₃ by over half.", "The remaining notes are on the crystal's structure and ground state.", "r²SCAN puts grey tin, the reference for Sn, about 0.1 eV per atom too far below white tin, the metal (against the real difference in Mehl et al., arXiv:2010.07168). So a metal's formation energy can be about 0.1 eV too high for each Sn atom, as our fit to measured intermetallics also finds, with a wide scatter. That changes its energy above the hull only where elemental Sn is a competing phase."], "caution": "Some of these results are doubtful; see the notes after them.", "structure": {"cell": {"a": 6.188, "b": 15.958, "c": 5.976}, "sites": [["Zn", "4a", 0, 0, 0.25], ["In", "8j", 0.2347, 0.3176, 0], ["Ga", "4b", 0.5, 0, 0.25], ["Sn", "8j", 0.2353, 0.12, 0]], "relaxed_in": "r²SCAN", "starting_structure": "a calculated one from the Alexandria database"}, "values": {"sites": {"Zn": {"Vzz_1e21_V_per_m2": 0.87, "asymmetry": 0.52, "isotope": "67Zn", "quadrupole_coupling_size_MHz": 2.56, "highest_NQR_line_MHz": 0.732}, "In": {"Vzz_1e21_V_per_m2": 2.89, "asymmetry": 0.86, "isotope": "115In", "quadrupole_coupling_size_MHz": 53.9, "highest_NQR_line_MHz": 8.41}, "Ga": {"Vzz_1e21_V_per_m2": -0.28, "asymmetry": 0.34, "Vzz_axis": "along a (towards a neighbouring Zn)", "isotope": "69Ga", "quadrupole_coupling_size_MHz": 1.17, "highest_NQR_line_MHz": 0.596}, "Sn": {"Vzz_1e21_V_per_m2": 3.33, "asymmetry": 0.83}}}, "ground_state": {"method": "r²SCAN", "program": "dft", "energy_above_hull_meV_per_atom": 126, "magnetic_order": "none"}, "notes_on_the_results": {"notes": ["At Ga, a coarser mesh of k-points changes the gradient by 24%.", "By Löwdin's projections, Ga's p orbital along the axis of Vzz holds 0.71 electrons, and the two across it 0.60 each on average. These counts move charge from anions to cations, so they compare only between sites with like neighbours, and to about 0.03 electron. In our tests an imbalance of under 0.2 electron followed the gradient poorly.", "At Zn, In and Sn, a coarser mesh of k-points may change the gradient by up to a quarter, or by 0.04 × 10²¹ V/m² where it is small.", "Where the asymmetry is near 1, Vzz's sign and axis say little."]}, "run_times": {"this_property": ["r²SCAN single point with electric field gradients (12 atoms, 768 k-points): 25 s on 16 vCPUs (AMD EPYC).", "r²SCAN single point with electric field gradients (12 atoms, 288 k-points): 24 s on 4 vCPUs (AMD EPYC).", "r²SCAN single point (12 atoms, 320 k-points): 18 s on 16 vCPUs (Intel Xeon).", "Together these used 13 vCPU-minutes."]}}